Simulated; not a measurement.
{"formula": "Ca3NpHf2N6", "space_group": "C2/m", "property": "Bader charges", "method": {"name": "r²SCAN, with Bader's analysis of the density", "program": "our DFT code", "known_error": "In our tests on over 100 crystals, our DFT code's and VASP's mean charges of an element differed by 0.01 e in the median, and by about 0.3 e at most, in perchlorates, where our DFT code's match a calculation with all the electrons."}, "notes": ["Sites are numbered by element in the order of the structure's list, and are given only where an element's atoms differ by 0.05 e or more.", "A Bader charge is not an oxidation state: in a salt it's usually smaller, and in an alloy it also counts how the atoms share the space.", "Our own script averages the atoms' charges, and gives any maximum of the density on a bond between two like atoms of a non-metal or metalloid to those atoms.", "Electrons between the atoms, as in an electride, count as an atom's unless the density has a maximum there.", "The values leave out spin–orbit coupling.", "The remaining notes are on the crystal's structure and ground state.", "A partly filled 5f shell has several states in r²SCAN, and a calculation can end in one that is up to 0.1 eV per atom above the lowest, with another gap and another ranking of the magnetic orders. In our tests, r²SCAN's volumes for metals with moments on uranium, plutonium or americium ran from 6% too small to 15% too large.", "The ground state's moments on neptunium are the spins alone, without the orbital moments that spin–orbit coupling brings. The real moments on neptunium, and their order, may be quite different, and in many such metals they vanish.", "DFT can miss strong correlation in the 5f bands of neptunium, so the real states at the Fermi level may be quite different.", "r²SCAN can give a metal moments that are too large, or that the real one lacks, and can choose the wrong order."], "caution": "The crystal's structure or ground state is in some doubt; see the notes after the results.", "structure": {"cell": {"a": 14.797, "b": 3.355, "c": 6.845, "beta": 104.42}, "sites": [["Ca", "2a", 0, 0, 0], ["Ca", "4i", 0.331, 0, 0.6678], ["Np", "2c", 0, 0, 0.5], ["Hf", "4i", 0.3305, 0, 0.1591], ["N", "4i", 0.1628, 0, 0.6132], ["N", "4i", 0.176, 0, 0.0654], ["N", "4i", 0.4869, 0, 0.257]], "relaxed_in": "r²SCAN", "starting_structure": "a calculated one from the Alexandria database"}, "values": {"mean_charges_e": {"Ca": 1.43, "Np": 2.06, "Hf": 2.35, "N": -1.84}, "charges_of_unlike_sites_e": {"N1": -1.84, "N2": -1.91, "N3": -1.78}, "mean_basin_volumes_Å3": {"Ca": 11.9, "Np": 16.4, "Hf": 11.0, "N": 15.1}}, "ground_state": {"method": "r²SCAN", "program": "our DFT code", "energy_above_hull_meV_per_atom": 18, "magnetic_order": "antiferromagnetic", "kind_of_order_is_decided_in_this_method": false}, "notes_on_the_results": {"notes": ["The remaining notes are on the crystal's structure and ground state.", "The magnetic order is undecided, since the lowest states are too close to rank with confidence.", "The ground state's bands, in r²SCAN, touch or overlap only slightly, and that functional can close a real gap."]}, "run_times": {"this_property": ["Our DFT code, r²SCAN single point with Bader charges (24 atoms, 320 k-points, spin-polarised): 84 s on 16 vCPUs (AMD EPYC)."]}}